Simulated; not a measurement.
{"property": "core-level binding energies and their shifts (XPS)", "surface": "bare Rh(111)", "species": "AlH3(NMe3) (trihydrido(trimethylamine)aluminium), adsorbed whole. Its Al is bonded to 3 Rh of the surface; 3 of its H are each bonded to 1 Rh of the surface.", "structure_from": "r²SCAN+rVV10 in our DFT code relaxed it, after a search with a learned potential. It's the lowest structure found in which the adsorbate stays whole, and its reactions, which may lead lower, weren't searched for. In that functional it lies at -4.58 eV from the clean slab and the free adsorbate.", "series": ["Core levels after adsorption of compounds of Al on bare Rh(111), changing the ligands", "Core levels after adsorption of AlH3(NMe3) on the close-packed faces of bare metals, changing the metal"], "slab": "The slab was cut from the bulk crystal, with 4 atomic layers. The lowest 2 are held at the bulk's places. Here its cell has 64 Rh, Al, 12 H, 3 C and N in all, on 0.99 nm², which makes 1.01 of the added species per nm².", "definition": "A binding energy is the energy that takes one electron out of that atom's core shell, with the other electrons relaxed and the nuclei held, as in the main line of an X-ray photoelectron spectrum (XPS). It counts from the Fermi level. For a shift from a gas, the clean face's work function is added. A shift is this line less the other, so that a positive one is a higher binding energy. Its initial-state part is the change in the depth of the shell's Kohn–Sham level without a hole, and its final-state part is the rest, which is negative where the hole is better screened. Satellites, multiplets and vibrations are left out.", "method": "Plane-wave PAW DFT in VASP 6.6.1, in r²SCAN, RPBE and PBEsol, all on that one structure, with a cutoff of 450 eV, real-space projectors, Gaussian smearing of 0.15 eV, a Γ-centred 3×3 mesh, and the Coulomb kernel cut off across the vacuum. The PAW files are Rh, Al_GW, H, C and N_GW. Each energy is the difference of two self-consistent total energies, with and without the hole (ΔSCF). The hole is spherical and has no spin, and the rest of the core is frozen. The runs have no spin. The electron goes to the Fermi level. Our own classical correction, for a charge and its mirror image with the calculated dipole, takes out the repulsion of the hole's periodic images. Charges are Bader's, from critic2, and count the hole's own. They're only a rough guide to a shift, since a hole makes its atom's basin swell, and the border between two atoms of one element moves easily. So a species' gain of Bader electrons overstates what the hole draws from the slab, most of all where its atom is bonded to the surface. A bond here is a distance within about 0.4 Å of the sum of two covalent radii. For H that is 0.3 Å, but one of the species' that bridges to the surface stays bonded until it's about a fifth further off than in the free molecule.", "scale": "The calculation gives only differences, so each functional is made to match one measured line of each element, which no shift depends on: Al 2p3/2 at 72.7 eV from the Fermi level in aluminium (as given by Preobrajenski et al., 2021); N 1s at 405.52 eV in NH3 gas (as given by Jana and Herbert, 2023); C 1s at 290.84 eV in CH4 gas (as given by Wang and Chong, 2025); Rh 3d5/2 at 307.2 eV from the Fermi level in rhodium (as given by the X-Ray Data Booklet).", "known_errors": "Our lab check was on faces of metals, clean and with atoms or small molecules. r²SCAN missed 19 measured shifts of the substrate's own top atoms by 0.07 eV on average, or 20% of their mean size (RPBE by 0.06 eV and PBEsol by 0.06 eV), and by 0.1 at most, and had the right sign in 15 of the 15 of 0.2 eV or more. It missed 34 binding energies by 0.20 eV on average, or 0.05% (RPBE by 0.26 eV and PBEsol by 0.27 eV), and by 0.7 at most. In a change of those from one species or surface to another it missed by 0.29 eV, or 23% of the changes' mean size. That met our own marks. It had no case like this one, with such a species on this sort of substrate, so these values' errors may be larger. The scale of Al is set in a metallic crystal, and carries over to other materials less well. On such scales r²SCAN's binding energies of gases were off from measurements by -0.1 to +0.1 eV for Sn, -1.2 to -0.3 eV for Ti, -1.1 to -0.3 eV for Cr, +0.3 to +0.4 eV for Fe and +0.2 to +0.9 eV for Co (at most 0.3%), and no other element was tested. A distance between such a line and another element's has that error too, and shifts between like compounds should be surer. On the molecules by which we chose the PAW files, r²SCAN's shifts differed on average from those of all-electron PySCF, whose whole core relaxes, by 0.15 eV for Al (6%; 6 molecules; 0.09 eV in the final-state part alone), 0.04 eV for N (1%; 8 molecules; 0.02 eV in the final-state part alone) and 0.05 eV for C (1%; 10 molecules; 0.03 eV in the final-state part alone). No all-electron calculation has tested the frozen core of Rh. In tests on Al, Cu or Ru, a line moved by 0.02 eV on average and 0.07 at most with the holes twice as far apart, at the same coverage (6 holes, in PBEsol); by 0.01 eV on average and 0.02 at most with a finer k-mesh (6 holes, in PBEsol); by 0.04 eV on average and 0.14 at most with a cutoff of 600 eV and exact projectors (6 holes, in r²SCAN). At the top of a tall species the holes' distance moved one by 0.11 eV. No thicker slab of a metal was tested. No shift of a surface species from a free molecule was checked against measurements, and such a one also has the error of the face's vacuum level. The lines are for this coverage, and include the field of the species in the other cells. In three PBEsol tests outside metals, a quarter of the coverage moved a line by 0.14 to 0.37 eV, or 14 to 27% of the species' change to the vacuum level. A line also depends on its structure: bonds 0.02 Å shorter moved one molecule's Hf 4f by 0.22 eV.", "doubts_on_the_structure": ["It counts as whole, but has 3 Al–H bonds stretched by over 18%, and so has gone part of the way to a reaction."], "substrate": {"about": "Its own lines are of a hole in a supercell of 64 atoms of the bulk crystal, at the slab's calculated lattice. The scales' crystals have lattices of their own, so even a pure metal's line can differ a little from the one that sets its scale.", "binding_energy_eV": {"Rh 3d5/2": {"r²SCAN": 307.22, "RPBE": 307.22, "PBEsol": 307.22}}, "clean_face's_work_function_eV": {"r²SCAN": 5.14, "RPBE": 4.97, "PBEsol": 5.29}, "work_function_with_the_species_in_r²SCAN_eV": 2.62}, "lines": [{"line": "Al 2p3/2", "atom": "Al1", "which_is": "Al in AlH3(NMe3), bonded to 3 H and N, and to 3 Rh of the surface", "atoms_like_it_with_itself": 1, "bond_lengths_ang": {"H": [1.92, 1.93, 1.93], "N": [1.98], "surface Rh": [2.35, 2.35, 2.35]}, "height_over_the_clean_face's_outermost_heavy_atom_ang": 1.8, "binding_energy_eV": {"r²SCAN": 73.34, "RPBE": 73.35, "PBEsol": 73.23}, "shifts": [{"from": "free AlH3(NMe3)'s Al bonded to 3 H and N", "eV": {"r²SCAN": -0.01, "RPBE": -0.13, "PBEsol": 0.1}, "initial-state_part_in_r²SCAN_eV": 2.98, "final-state_part_in_r²SCAN_eV": -2.99}], "in_r²SCAN": {"bader_charge_without_and_with_the_hole_e": [2.19, 1.55], "species'_gain_of_bader_electrons_with_the_hole": 1.29, "correction_for_the_hole's_images_already_included_eV": -0.01}}, {"line": "N 1s", "atom": "N2", "which_is": "N in AlH3(NMe3), bonded to 3 C and Al", "atoms_like_it_with_itself": 1, "bond_lengths_ang": {"C": [1.48, 1.48, 1.48], "Al": [1.98]}, "height_over_the_clean_face's_outermost_heavy_atom_ang": 3.8, "doubt": "With a hole in every cell the work function is under 2 eV, so the species probably draws too many electrons. In one such test, putting the holes twice as far apart cut those by 30%, and the line by 0.11 eV.", "binding_energy_eV": {"r²SCAN": 402.25, "RPBE": 402.21, "PBEsol": 402.21}, "shifts": [{"from": "free AlH3(NMe3)'s N bonded to 3 C and Al", "eV": {"r²SCAN": 0.82, "RPBE": 0.66, "PBEsol": 0.79}, "initial-state_part_in_r²SCAN_eV": 2.48, "final-state_part_in_r²SCAN_eV": -1.66}], "in_r²SCAN": {"bader_charge_without_and_with_the_hole_e": [-1.3, -1.22], "species'_gain_of_bader_electrons_with_the_hole": 0.72, "correction_for_the_hole's_images_already_included_eV": -0.11}}, {"line": "C 1s", "atom": "C3", "which_is": "C in AlH3(NMe3), bonded to 3 H and N", "atoms_like_it_with_itself": 3, "bond_lengths_ang": {"H": [1.09, 1.09, 1.09], "N": [1.48]}, "height_over_the_clean_face's_outermost_heavy_atom_ang": 4.2, "doubt": "With a hole in every cell the work function is under 2 eV, so the species probably draws too many electrons. In one such test, putting the holes twice as far apart cut those by 30%, and the line by 0.11 eV. The hole draws much of an electron from the slab, although it lies over 4 Å above the surface. That state may be weak in a spectrum, whose main line would then lie higher.", "binding_energy_eV": {"r²SCAN": 287.61, "RPBE": 287.47, "PBEsol": 287.39}, "shifts": [{"from": "free AlH3(NMe3)'s C bonded to 3 H and N", "eV": {"r²SCAN": 0.61, "RPBE": 0.38, "PBEsol": 0.58}, "initial-state_part_in_r²SCAN_eV": 2.17, "final-state_part_in_r²SCAN_eV": -1.56}], "in_r²SCAN": {"bader_charge_without_and_with_the_hole_e": [0.22, -0.83], "species'_gain_of_bader_electrons_with_the_hole": 0.76, "correction_for_the_hole's_images_already_included_eV": -0.03}}, {"line": "Rh 3d5/2", "atom": "Rh4", "which_is": "surface Rh bonded to H and 9 Rh, and to Al of the species", "atoms_like_it_with_itself": 3, "bond_lengths_ang": {"H": [1.62], "Rh": "2.61 to 2.87", "species Al": [2.35]}, "height_over_the_clean_face's_outermost_heavy_atom_ang": 0.1, "binding_energy_eV": {"r²SCAN": 307.3, "RPBE": 307.25, "PBEsol": 307.21}, "shifts": [{"from": "the substrate's own line", "eV": {"r²SCAN": 0.08, "RPBE": 0.03, "PBEsol": -0.01}, "initial-state_part_in_r²SCAN_eV": -0.23, "final-state_part_in_r²SCAN_eV": 0.31}], "in_r²SCAN": {"bader_charge_without_and_with_the_hole_e": [-0.32, -0.37], "correction_for_the_hole's_images_already_included_eV": 0.0}}], "agreement_of_the_functionals": {"shifts_whose_sign_they_agree_on": 2, "shifts_whose_sign_they_disagree_on": 0, "other_shifts_within_0.1_eV_of_zero_in_one_or_more": 2, "their_mean_span": "0.18 eV, or 46% of the shifts' mean size"}, "clean_face's_top_atoms'_binding_energies_in_r²SCAN_eV": ["Rh bonded to 9 Rh, 0.0 Å deep: 306.79", "Rh bonded to 12 Rh, 2.2 Å deep: 307.41"], "structure": {"about": "In Å, with z along the outward normal. The atoms with lines are numbered, and the rest of the species and the slab's nearest atoms follow.", "cell_ang": [[10.714, 0.0, 0.0], [-5.357, 9.279, 0.0], [0.0, 0.0, 22.0]], "atoms": ["Al1 0.00 0.00 0.00", "N2 0.00 0.01 1.97", "C3 1.22 0.72 2.45", "Rh4 1.44 -0.83 -1.67", "H 1.66 -0.96 -0.07", "H -0.03 1.93 -0.08", "H -1.68 -0.94 -0.07", "C -1.22 0.71 2.46", "C 0.01 -1.39 2.46", "H -1.22 1.73 2.07", "H -2.10 0.19 2.08", "H -1.22 0.72 3.55", "H 1.21 1.74 2.07", "H 1.23 0.73 3.54", "H 2.10 0.21 2.07", "H 0.01 -1.40 3.56", "H -0.88 -1.91 2.09", "H 0.90 -1.90 2.09", "Rh -0.01 1.65 -1.68", "Rh -1.43 -0.82 -1.67", "Rh 4.05 -0.77 -1.79", "Rh 2.69 -3.12 -1.79", "Rh 2.67 0.00 -3.93", "Rh 1.33 -2.31 -3.93", "Rh 2.70 1.56 -1.79", "Rh 0.00 -3.13 -1.79", "Rh 0.00 0.00 -3.90", "Rh 4.00 -5.39 -1.78", "Rh 6.66 -0.77 -1.78", "Rh 1.35 3.89 -1.79", "Rh -2.69 -3.12 -1.79", "Rh 8.00 1.57 -1.78"]}, "run_times": ["the ground state of a slab in VASP, in PBEsol and then RPBE and then r²SCAN (81 atoms): 2,182 s on 16 vCPUs (AMD EPYC).", "a core hole of a slab in VASP, in PBEsol and then RPBE and then r²SCAN, 4 runs (81 atoms): 2,148 to 2,873 s each on 16 vCPUs (AMD EPYC, Intel Xeon)."]}